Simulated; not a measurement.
{"step": "cyclo[CH2CH2CH2CH2CHCH]* → cyclo[CH2CH2CH2CHCHCH]* + H*", "face": "Ir(111)", "about": "Part of a network of reactions for the thermal atomic layer deposition of Ir on itself. The slab was cut from the crystal at rev-vdW-DF2's lattice (a = 3.859 Å), and is 11.1 Å thick, with its lowest 67% of atoms held. In rev-vdW-DF2's tests of this slab with Cl, CO and an adatom, a finer k-mesh than the energies' moved an energy of adsorption by up to 0.02 eV (1.0%), a wider cell (where the site was the same) by 0.05 eV (2.3%), and more held layers by 0.06 eV (2.9%), where the percentages are of those energies' mean size.", "method": "Plane-wave PAW DFT in our DFT code. rev-vdW-DF2 made the structures and vibrations, from starts that learned potentials proposed, and r²SCAN+rVV10, optB88-vdW and RPBE are single points on those structures. optB88-vdW is close kin to rev-vdW-DF2, so their agreement shows little, and RPBE has no dispersion, so it binds large fragments too weakly. A star marks what is adsorbed. Each fragment is alone in its cell on a clean face, where a film that grows is crowded and rough. Energies are electronic, with no zero-point energy unless they say so. The slab is Ir96, with its lowest 64 atoms held, in a cell of 1.03 nm² by 30 Å, with a dipole correction. Its k-mesh is 2×2 shifted for structures and 3×3 shifted for energies, which are extrapolated from a Gaussian smearing of 0.2 eV. Each energy had a search for lower electronic states. rev-vdW-DF2's also tested for a magnet, and the other methods have spin only where it found one. Wavenumbers are with the slab held still, so by the reduced mass the stretch of a bond to one of its atoms is too low, by up to about half where that atom is much the lighter. Reactants and products are each at their lowest found, and apart, from runs that aren't among those timed here. Free molecules and solids were relaxed in rev-vdW-DF2 too, in cells and meshes of their own, and each method has one cutoff for them and the slab. Atoms count as bonded within 1.22 times the sum of their covalent radii plus 0.1 Å, and hollows of different stacking aren't told apart.", "search": "The learned potential PET-MAD began 18 scans and 40 guesses with the bonds half made, and refined the lowest, which it also tried at 24 other places. Another learned potential climbed from 32 copies of the lowest tops. DFT tried 4 of the lowest paths, and a lower one may exist. Moves between sites and conformers are taken to be faster than the step. One calculator jumped between all these structures, which is the likely cause of any warning on its trajectory's energy.", "known_errors": ["Against 15 barriers of small molecules on Ru, Rh, Ir and NiAl, derived from measurements (three are those of functionals that match molecular beams, one of them RPBE), the mean absolute error was 0.41 eV (46% of the mean size) in rev-vdW-DF2, 0.50 (55%) in r²SCAN+rVV10, 0.35 (39%) in optB88-vdW and 0.16 (18%) in RPBE. On average rev-vdW-DF2 put the 7 from the gas 0.56 eV (77%) too low, the 5 splittings on the surface 0.29 eV (31%) too low and the 3 recombinations 0.28 eV (22%) too high. In rev-vdW-DF2, 29 differences between them of over 0.2 eV (0.87 on average) were 58% off, and 86% had the right sign. So rev-vdW-DF2 missed our pass mark (0.2 eV and 25%, with differences under 50% off and 85% right in sign). RPBE met it. Trends between faces are barely tested. No measured case had a halogen, a precursor or a large ligand, or was on Mo or a silicide.", "A random 162 steps were searched again on PET-MAD alone, about three times as hard and from another seed. In rev-vdW-DF2 its top was over 0.1 eV lower (about 14% of a typical barrier) in 24, and that much higher in 11. Only 10 of the lower ones were converged saddles that lead to the products, and those were at most 0.5 eV lower.", "As a test of the program alone, VASP made r²SCAN+rVV10 single points on the same structures for 1099 steps of smaller fragments without spin. Its barriers differed from our DFT code's by a mean 0.004 eV (0.6% of their mean size), and by at most 0.03."], "outcome": "The top is a saddle that was converged on DFT's forces, with a negative curvature along its mode. DFT relaxations from its two sides gave the structures before and after it. Those could stop at 0.05 eV/Å, so either may be a shelf and no true minimum.", "top_above_the_reactants_eV": {"rev-vdW-DF2": 0.34, "r²SCAN+rVV10": 0.29, "optB88-vdW": 0.39, "RPBE": 0.5, "range": "0.21 eV, 55% of their mean size (0.10 eV without RPBE)"}, "top_above_the_free_molecule_eV": {"rev-vdW-DF2": -1.03, "r²SCAN+rVV10": -1.42, "optB88-vdW": -0.89, "RPBE": 0.61, "range": "2.03 eV, 206% of their mean size (0.53 eV without RPBE)", "signs": "differ, but only by RPBE's"}, "reaction_energy_eV": {"rev-vdW-DF2": -0.57, "r²SCAN+rVV10": -0.7, "optB88-vdW": -0.54, "RPBE": -0.33, "range": "0.37 eV, 69% of their mean size (0.16 eV without RPBE)", "signs": "agree"}, "rates": {"about": "By transition-state theory, at kT/h over the highest in free energy of the top and the two sides, with no tunnelling, diffusion or count of equivalent paths. Where two fragments meet, a constant is per site, and is to be multiplied by both coverages. The adsorbate's atoms vibrate harmonically on a rigid slab, with imaginary modes and those under 50 cm⁻¹ raised to that, which understates the entropy of what is loosely bound.", "°C": [200, 300, 400], "forward": {"rev-vdW-DF2_zero_point_change_to_the_top_eV": -0.09, "rev-vdW-DF2_prefactor_over_the_top_at_300_°C_per_s": "1.1e+13", "log10_rate_constant_per_s": {"rev-vdW-DF2": [10.3, 10.9, 11.3], "r²SCAN+rVV10": [10.8, 11.3, 11.6], "optB88-vdW": [9.8, 10.4, 10.9], "RPBE": [8.6, 9.4, 10.0], "range": [2.2, 1.9, 1.6], "range_without_RPBE": [1.0, 0.9, 0.7]}}, "backward": {"rev-vdW-DF2_zero_point_change_to_the_top_eV": 0.0, "rev-vdW-DF2_prefactor_over_the_top_at_300_°C_per_s": "6.8e+12", "log10_rate_constant_per_s": {"rev-vdW-DF2": [3.0, 4.8, 6.0], "r²SCAN+rVV10": [2.2, 4.1, 5.4], "optB88-vdW": [2.9, 4.6, 5.9], "RPBE": [3.9, 5.5, 6.6], "range": [1.7, 1.4, 1.2], "range_without_RPBE": [0.8, 0.7, 0.6]}}, "from_the_gas": {"about": "Of an ideal gas that is trapped at every collision, and then either leaves or takes this step, on 15 sites a nm².", "collisions_per_site_and_s_at_10_Pa": [8900.0, 8100.0, 7500.0], "log10_chance_per_collision": {"rev-vdW-DF2": [0.0, 0.0, 0.0], "r²SCAN+rVV10": [0.0, 0.0, 0.0], "optB88-vdW": [0.0, 0.0, 0.0], "RPBE": [-10.3, -9.2, -8.5], "range": [10.3, 9.2, 8.5], "range_without_RPBE": [0.0, 0.0, 0.0]}}}, "in_rev-vdW-DF2": {"apart": {"cyclo[CH2CH2CH2CH2CHCH]*": "C to 1 Ir (×2); H to 1 Ir", "cyclo[CH2CH2CH2CHCHCH]*": "C to 1 Ir (×2)", "H*": "H to 1 Ir"}, "along_the_path": {"before": {"eV_against_the_top_on_the_structures_mesh": -0.32, "parting_C14–H16_Å": 1.13, "bonded": "C to 1 Ir (×2)"}, "top": {"eV_against_the_top_on_the_structures_mesh": 0.0, "parting_C14–H16_Å": 1.46, "bonded": "C to 1 Ir (×3); H to 1 Ir"}, "after": {"eV_against_the_top_on_the_structures_mesh": -0.66, "parting_C14–H16_Å": 2.5, "bonded": "C to 1 Ir (×3); H to 3 Ir"}}, "at_the_top": {"bonds_to_the_slab_Å": {"C1–Ir(s)": [2.28], "C3–Ir(s)": [2.17], "C14–Ir(s)": [2.33], "H16–Ir(s)": [1.64]}, "own_bonds_Å": {"C1–C3": 1.44, "C3–C5": 1.51, "C5–C8": 1.52, "C8–C11": 1.52, "C1–C14": 1.49, "C11–C14": 1.54}, "bader_charge_e": 0.1, "bader_charges_e": {"C1": -0.1, "C3": -0.07, "C5": 0.05, "C8": 0.03, "C11": 0.05, "C14": -0.07}, "work_function_eV": {"clean": 5.75, "with_it": 4.36}, "d_band_centre_of_the_bonded_atoms_when_clean_eV": -2.13, "largest_move_of_a_slab_atom_Å": 0.21, "wavenumbers_cm-1": "702i 74 86 101 182 218 307 316 371 418 447 511 585 662 793 812 845 863 890 916 979 998 1041 1065 1084 1118 1135 1166 1224 1260 1290 1304 1324 1339 1373 1385 1407 1425 2012 2621 2852 2882 2901 2911 2961 2974 3008 3019", "structure_Å": "C1 0.00 0.00 2.12; H2 0.98 0.51 2.19; C3 -0.03 -1.42 2.36; H4 0.95 -1.87 2.59; C5 -1.18 -2.03 3.14; H6 -0.83 -2.16 4.18; H7 -1.39 -3.04 2.75; C8 -2.44 -1.18 3.14; H9 -2.96 -1.26 2.15; H10 -3.17 -1.57 3.86; C11 -2.14 0.29 3.42; H12 -1.67 0.39 4.41; H13 -3.08 0.88 3.45; C14 -1.16 0.89 2.40; H15 -0.82 1.89 2.70; H16 -2.29 1.27 1.56; Ir(s) -0.11 -1.24 0.21; Ir(s) -1.51 1.17 0.12"}}, "notes": ["In RPBE the reactant lies above the free molecule at this structure, so that method's rates here mean little.", "No barrier was sought between the gas and its adsorbed state."], "run_times": ["a search for a fragment's poses with the learned potential PET-MAD (112 atoms): 245 s on 16 vCPUs (AMD EPYC).", "a search for a step's saddles with the learned potential PET-MAD (112 atoms): 965 s on 16 vCPUs (AMD EPYC).", "rev-vdW-DF2 search for a saddle and its ends in our DFT code, with the learned potential PET-MAD choosing the steps, 2 runs (112 atoms): 485 to 988 s each on 16 vCPUs (AMD EPYC).", "rev-vdW-DF2 relaxation of a slab in our DFT code (96 atoms): 58 s on 16 vCPUs (AMD EPYC).", "rev-vdW-DF2 single point on a slab in our DFT code, with a search for lower electronic states, 3 runs (96 to 112 atoms): 37 to 456 s each on 16 vCPUs (AMD EPYC).", "r²SCAN+rVV10 single point on a slab in our DFT code, with a search for lower electronic states, 2 runs (96 to 112 atoms): 276 to 279 s each on 16 vCPUs (AMD EPYC).", "optB88-vdW single point on a slab in our DFT code, with a search for lower electronic states, 2 runs (96 to 112 atoms): 70 to 79 s each on 16 vCPUs (AMD EPYC).", "RPBE single point on a slab in our DFT code, with a search for lower electronic states, 2 runs (96 to 112 atoms): 52 to 59 s each on 16 vCPUs (AMD EPYC).", "searches for saddles and their ends with a learned potential, and not DFT (112 atoms): 15 s on one shared H100.", "rev-vdW-DF2 force constants of an adsorbate by finite differences in our DFT code, 3 runs (112 atoms): 740 to 839 s each on 16 vCPUs (AMD EPYC)."]}